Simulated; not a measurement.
{"formula": "ZrTi2Se4", "space_group": "C2/m", "property": "orbital make-up of the electronic states", "method": {"name": "r²SCAN, with Löwdin's projections of the states", "program": "our DFT code", "known_error": "In our tests on 61 crystals, our DFT code and VASP agreed within 0.05 eV on a centre and 1 point on a share nine times in ten, but another choice of orbitals often changes a share by 10 to 60% of itself, and typically moves a centre by 0.1 eV, or by 0.3 for an early metal's d and 0.7 for a metal's p."}, "notes": ["Our DFT code projects the states on free atoms' orbitals, made orthogonal by Löwdin's method, and our own script averages over energy, so counts and shares are approximate.", "A shell's centre is the mean energy of the middle 80% of its filled states, over all its element's atoms, and its marks are the means around their 10% and 90% points. Its count includes its share of the bonds, so a formally empty shell has one too.", "Energies are from the Fermi level, and states are counted down to −17 eV. A shell may have gaps between its marks, so its centre is a mean and needn't be a level. Weight in a distant band can pull a mark far out, and the centre too.", "Densities of states are of both spins, and are converged to about 5%, except beside narrow peaks and in dips. Those at the Fermi level are averaged over about 0.1 eV, so beside a steep edge they take in its tail.", "The rest of the states lies in shells that aren't named, such as most elements' outer s, or in no orbital, as between the atoms. Most metals' empty p shells aren't projected on, so their neighbours' counts and shares take in part of that weight.", "These states are calculated without spin–orbit coupling, which would split Se 4p.", "The remaining notes are on the crystal's structure and ground state.", "Without a U, r²SCAN can turn an insulating sulfide or selenide with moments into a metal, as r²SCAN did GaV₄S₈ in our tests, though most such metals had no gap in HSE06 either.", "r²SCAN can give a metal moments that are too large, or that the real one lacks, and can choose the wrong order."], "structure": {"cell": {"a": 13.911, "b": 3.688, "c": 6.583, "beta": 117.8}, "sites": [["Zr", "2a", 0, 0, 0], ["Ti", "4i", 0.2508, 0, 0.2953], ["Se", "4i", 0.1172, 0, 0.4606], ["Se", "4i", 0.361, 0, 0.0269]], "relaxed_in": "r²SCAN", "starting_structure": "a calculated one from the Alexandria database"}, "values": {"filled_shells": {"Zr 4d": {"electrons_per_atom": 2.9, "centre_eV": null, "lower_mark_eV": null, "upper_mark_eV": -0.5}, "Ti 3d": {"electrons_per_atom": 2.8, "centre_eV": -2.43, "lower_mark_eV": -6.5, "upper_mark_eV": -0.4}, "Se 4p": {"electrons_per_atom": 4.6, "centre_eV": -4.23, "lower_mark_eV": -5.9, "upper_mark_eV": -2.8}}, "states_at_the_fermi_level_per_eV_per_atom": 0.38, "mean_states_per_eV_per_atom_in_ranges_from_the_fermi_level": {"−1.5 to 0 eV": 0.38, "−0.3 to 0 eV": 0.32, "0 to 0.3 eV": 0.76, "0 to 1.5 eV": 0.99}, "shares_at_the_fermi_level_percent": {"Ti 3d": 59, "Zr 4d": 27, "Se 4p": 8, "the rest": 5}, "states_at_the_fermi_level_per_eV_per_atom_of_its_element": {"Zr 4d": 0.73, "Ti 3d": 0.79, "Se 4p": 0.056}}, "ground_state": {"method": "r²SCAN", "program": "our DFT code", "energy_above_hull_meV_per_atom": 37, "magnetic_order": "ferromagnetic"}, "notes_on_the_results": {"notes": ["Part of Zr 4d lies far down, among the s bands, which pull its lower mark down to −9.3 eV, and can pull its centre too, which comes out at −3.57 eV, so neither is given as a value.", "Within 1.5 eV of the Fermi level the density of states, per eV and atom and averaged over about 0.1 eV, is highest (1.35) at +0.55 eV. Within 1.5 eV of the Fermi level it is lowest (0.049) at the lower end of that range."]}, "run_times": {"this_property": ["Our DFT code, r²SCAN single point with density of states (7 atoms, 600 k-points, 3,971-point k-mesh for the density of states, spin-polarised): 3.3 min on 16 vCPUs (Intel Xeon)."]}}